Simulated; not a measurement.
{"formula": "ScMgRuPt", "space_group": "F-43m", "property": "optical response and colour of a metal", "method": {"name": "r²SCAN", "program": "dft", "known_error": "In our tests on 21 metals, its reflectance near 633 nm missed the measured one by 4 percentage points in the median, but by 19 to 28 in copper, TiN and AuAl₂, and in an earlier test by 38 in VN."}, "notes": ["The spectrum is that of independent particles, without local fields or spin–orbit coupling. The free electrons' damping isn't calculated, but taken as 0.1 eV. The transitions between bands are smeared by 0.1 eV, and their lifetimes, which would smooth peaks and dips, are left out.", "A reflectance is a flat surface's at normal incidence, and the colour is that of its mirror reflection in daylight. They and ε are means over polarisations. The film is free-standing and has that mean ε, and the sunlight is AM1.5G. The sphere is far smaller than the wavelength, and a value for a range is a mean over photon energy. The dip is the lowest clear local minimum from 390 to 750 nm, and its place is only rough.", "The lowest plasmon is taken as the first energy at which ε₁ rises through zero with an ε₂ under 2, or under 5 if that zero is sharp. The strongest peak of energy loss can lie far higher. Over 8 eV ε₁ often grazes zero, so the plasmon can be many eV wide, and another zero could have counted. Its energy hasn't been tested against measurement."], "values": {"unscreened_plasma_energy_of_free_electrons_eV": 6.23, "lowest_plasmon_eV": 11.84, "interband_onset_eV": null, "reflectance_percent": {"450 nm": 44, "550 nm": 47, "633 nm": 53, "650 nm": 56}, "permittivity_at_633_nm": {"ε1": -3.9, "ε2": 12}, "dip_in_reflectance": {"wavelength_nm": 400, "reflectance_percent": 39}, "interband_ε2": {"0.5 eV": 47, "0.75 eV": 13, "1 eV": 13, "1.25 eV": 23, "1.5 eV": 23, "2 eV": 12, "3 eV": 9.8, "5 eV": 10}, "plasmonic_quality_−ε1/ε2_at_633_nm": 0.33, "colour_CIELAB": {"L*": 75, "a*": 3, "b*": 5, "C*": 6}, "sunlight_absorbed_by_an_opaque_piece_percent": 39, "daylight_through_a_10_nm_film_percent": 35, "absorption_of_a_small_sphere_in_water_um2_per_um3": {"400 to 700 nm": 21, "700 to 1350 nm": 5.8}, "mean_interband_ε2_from_800_to_2500_nm": 20}, "structure": {"cell": {"a": 6.339}, "sites": [["Sc", "4a", 0, 0, 0], ["Mg", "4b", 0.5, 0.5, 0.5], ["Ru", "4c", 0.25, 0.25, 0.25], ["Pt", "4d", 0.75, 0.75, 0.75]], "relaxed_in": "r²SCAN", "starting_structure": "a calculated one from the Alexandria database"}, "ground_state": {"method": "r²SCAN", "program": "dft", "energy_above_hull_meV_per_atom": 70, "magnetic_order": "none"}, "notes_on_the_results": {"notes": ["The mean ε₁ first rises through zero at 2.71 eV, but with an ε₂ of 11 that is too damped to count as a plasmon. The lowest zero that is sharp, or has little loss, is the plasmon at 11.84 eV.", "Up to 8 eV, the mean ε₂ of the transitions between bands has local peaks of 25 at 1.4 eV and 14 at 3.8 eV. It is already over 1 at 0.3 eV, the lowest energy that is looked at, so no onset is given. A clear window, in which it stays under 1 just above the plasmon, is looked for only where the plasmon lies under 5 eV.", "The absorption of a small sphere of it in water has no strong, clear peak between 0.5 and 5 eV, but rises to 52 μm² per μm³ by 5 eV. The sphere's plasmon needs ε₁ near −3.5 and a small ε₂."]}, "run_times": {"this_property": ["r²SCAN single point with independent-particle optics (4 atoms, 1,024 k-points, 63 bands, k·p interpolation between the k-points): 23 s on 4 vCPUs (AMD EPYC)."]}}